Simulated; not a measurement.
{"material": "Ru(0001) on Mo₂C(111) (ζ-Fe₂N structure)", "family": "metal films on ceramics with which they would react", "design": {"metal": "Ru(0001)", "substrate": "Mo2C(111)"}, "interface": "Ru(0001) on Mo₂C(111) (ζ-Fe₂N structure)", "metal_structure": "hcp", "model": "A clean film on a clean face, at 0 K. It is strained to a common cell with at least six of its atoms to a layer, and never to a smaller one or a multiple of that, even where the two lattices match, so it usually meets the face at many different sites. The work of adhesion is the work to part them, or twice the metal's surface energy if that is less. The contact angle follows from it by the Young–Dupré equation.", "method": "r²SCAN+rVV10 with PAW at 450 eV, in the DFT code. The learned potential PET-MAD searched for the face's reconstruction and the film's placing, and DFT relaxed the lowest that it found, with the ceramic's lower half held and the film's outer layers rigid. There is no dipole correction. Each material's crystal and surface energy, and an insulator's band edges, were calculated once beforehand, and aren't among this design's timed runs.", "check_against_measurements": {"summary": "This method failed its check. On 45 pairs that would react, changes in the work of adhesion were 1.3 J/m² from those of liquid drops, mostly read at second hand, where 0.45 was allowed and predicting none gives 0.94. Under half of the large changes had the right sign. The drops' works were divided by 0.78, for temperature. A real drop lies on the products of its reaction, while this film lies on the unreacted crystal. The angle was not scored, and the height and any barrier are unchecked.", "properties": {}}, "work_of_adhesion_J_per_m2": 4.27, "work_to_part_J_per_m2": 4.27, "work_to_part_before_sides_relax_J_per_m2": 5.04, "work_to_part_by_PET_MAD_J_per_m2": 3.43, "given_back_as_sides_relax_J_per_m2": {"film": 0.42, "ceramic": 0.35}, "contact_angle_degrees": 72, "metal_surface_energy_J_per_m2": 3.24, "ceramic_surface_energy_mean_of_both_faces_J_per_m2": 3.09, "first_layer_above_highest_ceramic_atom_angstrom": 1.6, "first_layer_to_nearest_ceramic_atom": {"Ru–Mo": {"least_angstrom": 2.35, "mean_angstrom": 2.6, "film_atoms": 15, "film_atoms_near_the_least": 11, "near_means_within_angstrom": 0.35}, "Ru–C": {"least_angstrom": 2.19, "mean_angstrom": 2.94, "film_atoms": 15, "film_atoms_near_the_least": 4, "near_means_within_angstrom": 0.35}}, "in_the_top_angstrom_of_a_cell_of_the_bare_face": "3 Mo and 2 C", "area_angstrom2": 98.0, "film_principal_strains": [0.0538, -0.0152], "angle_as_laid_between_film_shortest_in_plane_bond_and_face_shortest_repeat_degrees": 0.0, "k_mesh": [3, 2, 1], "crystals": ["Mo₂C is indexed in Pbcn, with a = 4.718 Å, b = 6.040 Å, c = 5.197 Å, as DFT relaxed it. It started from the Materials Project's entry mp-1552, which PET-MAD relaxed first."], "structure_relaxed_by_PET_MAD": {"cell_angstrom": [[3.848, 6.978, 0.0], [-10.191, 6.978, 0.0], [0.0, 0.0, 27.38]], "elements": ["Mo", "Mo", "Mo", "Mo", "Mo", "Mo", "C", "C", "C", "C", "Mo", "Mo", "Mo", "Mo", "C", "C", "C", "C", "Mo", "Mo", "Mo", "Mo", "Mo", "Mo", "Mo", "Mo", "Mo", "Mo", "Mo", "Mo", "C", "C", "C", "C", "Mo", "Mo", "Mo", "Mo", "C", "C", "C", "C", "Mo", "Mo", "Mo", "Mo", "Mo", "Mo", "Mo", "Mo", "Mo", "Mo", "Mo", "Mo", "C", "C", "C", "C", "Mo", "Mo", "Mo", "Mo", "C", "C", "C", "C", "Mo", "Mo", "Mo", "Mo", "Mo", "Mo", "Ru", "Ru", "Ru", "Ru", "Ru", "Ru", "Ru", "Ru", "Ru", "Ru", "Ru", "Ru", "Ru", "Ru", "Ru", "Ru", "Ru", "Ru", "Ru", "Ru", "Ru", "Ru", "Ru", "Ru", "Ru", "Ru", "Ru", "Ru", "Ru", "Ru", "Ru", "Ru", "Ru", "Ru", "Ru", "Ru", "Ru", "Ru", "Ru", "Ru", "Ru", "Ru", "Ru", "Ru", "Ru", "Ru", "Ru", "Ru", "Ru", "Ru", "Ru", "Ru", "Ru", "Ru", "Ru", "Ru", "Ru", "Ru", "Ru", "Ru"], "positions_angstrom": [[-7.443, 7.814, 5.5], [-0.423, 7.814, 5.5], [-4.638, 7.441, 6.064], [2.382, 7.441, 6.064], [-2.413, 5.487, 6.278], [-5.585, 12.465, 6.278], [-6.003, 9.079, 6.064], [-2.832, 2.102, 6.064], [2.575, 5.328, 6.086], [-4.445, 5.328, 6.086], [0.549, 5.262, 6.608], [-6.471, 5.262, 6.608], [-7.503, 10.36, 6.91], [-4.332, 3.382, 6.91], [0.608, 3.217, 6.891], [-2.564, 10.195, 6.891], [-0.928, 6.743, 7.039], [-7.948, 6.743, 7.039], [-4.608, 10.121, 7.264], [-1.436, 3.144, 7.264], [-9.464, 8.181, 7.472], [-2.444, 8.181, 7.472], [-6.464, 7.887, 8.03], [0.555, 7.887, 8.03], [2.688, 6.031, 8.271], [-4.332, 6.031, 8.271], [-1.433, 5.739, 8.809], [-4.605, 12.717, 8.809], [0.778, 3.809, 9.06], [-2.394, 10.786, 9.06], [-9.906, 7.17, 9.286], [-2.886, 7.17, 9.286], [-1.3, 3.682, 9.286], [-4.472, 10.659, 9.286], [-6.55, 10.526, 9.51], [-3.379, 3.549, 9.51], [-4.318, 8.634, 9.885], [-1.14, 1.648, 9.868], [-6.397, 8.507, 10.108], [0.637, 8.491, 10.087], [2.232, 4.98, 10.09], [-4.801, 5.009, 10.035], [-8.48, 8.35, 10.315], [-1.448, 8.354, 10.262], [0.789, 6.425, 10.526], [-6.244, 6.448, 10.53], [-6.538, 13.156, 11.096], [-3.358, 6.147, 11.06], [-1.189, 4.312, 11.269], [-4.322, 11.248, 11.328], [1.804, 3.943, 11.891], [-5.233, 3.911, 11.753], [-6.255, 8.983, 12.17], [0.75, 8.917, 12.141], [0.277, 5.474, 12.231], [-6.711, 5.421, 12.24], [-8.318, 8.878, 12.37], [-1.294, 8.863, 12.345], [-0.171, 1.752, 12.644], [-3.339, 8.714, 12.485], [-1.226, 6.862, 12.945], [-8.144, 6.878, 12.954], [3.842, 6.773, 13.36], [-3.252, 6.768, 13.27], [-4.754, 10.072, 13.201], [-1.731, 3.142, 13.028], [1.753, 6.5, 13.343], [-5.281, 6.584, 13.263], [-6.151, 11.614, 13.358], [-3.161, 4.597, 13.416], [-0.235, 4.326, 13.812], [-3.067, 11.18, 13.882], [-10.834, 14.664, 15.416], [-12.396, 16.725, 15.607], [-5.179, 10.024, 15.37], [-6.778, 12.444, 15.6], [-8.205, 14.723, 15.612], [-9.69, 16.979, 15.536], [-11.273, 19.223, 15.511], [-4.069, 12.513, 15.585], [-5.437, 14.724, 15.385], [-6.882, 16.863, 15.726], [-8.382, 19.355, 15.56], [-13.842, 14.601, 15.315], [-2.654, 14.686, 15.342], [-4.072, 17.03, 15.432], [-9.374, 12.386, 15.719], [-9.608, 13.965, 17.675], [-11.019, 16.247, 17.677], [-13.959, 16.217, 17.572], [-5.264, 11.585, 17.616], [-6.759, 13.979, 17.655], [-8.368, 16.284, 17.715], [-9.799, 18.586, 17.631], [-12.654, 18.542, 17.593], [-3.965, 13.975, 17.631], [-5.372, 16.221, 17.617], [-7.042, 18.589, 17.681], [-12.382, 13.976, 17.574], [-11.37, 20.896, 17.539], [-2.662, 16.246, 17.551], [-7.997, 11.538, 17.64], [-10.999, 14.688, 19.752], [-12.524, 17.014, 19.752], [-5.141, 10.037, 19.752], [-6.666, 12.362, 19.752], [-8.191, 14.688, 19.752], [-9.716, 17.014, 19.752], [-11.242, 19.34, 19.752], [-3.858, 12.362, 19.752], [-5.383, 14.688, 19.752], [-6.909, 17.014, 19.752], [-8.434, 19.34, 19.752], [-13.807, 14.688, 19.752], [-2.576, 14.688, 19.752], [-4.101, 17.014, 19.752], [-9.474, 12.362, 19.752], [-9.555, 13.913, 21.88], [-11.08, 16.239, 21.88], [-13.888, 16.239, 21.88], [-5.222, 11.587, 21.88], [-6.747, 13.913, 21.88], [-8.272, 16.239, 21.88], [-9.797, 18.565, 21.88], [-12.605, 18.565, 21.88], [-3.939, 13.913, 21.88], [-5.464, 16.239, 21.88], [-6.989, 18.565, 21.88], [-12.363, 13.913, 21.88], [-11.322, 20.89, 21.88], [-2.656, 16.239, 21.88], [-8.03, 11.587, 21.88]]}, "structure_relaxed_by_DFT": {"cell_angstrom": [[3.848, 6.978, 0.0], [-10.191, 6.978, 0.0], [0.0, 0.0, 27.38]], "elements": ["Mo", "Mo", "Mo", "Mo", "Mo", "Mo", "C", "C", "C", "C", "Mo", "Mo", "Mo", "Mo", "C", "C", "C", "C", "Mo", "Mo", "Mo", "Mo", "Mo", "Mo", "Mo", "Mo", "Mo", "Mo", "Mo", "Mo", "C", "C", "C", "C", "Mo", "Mo", "Mo", "Mo", "C", "C", "C", "C", "Mo", "Mo", "Mo", "Mo", "Mo", "Mo", "Mo", "Mo", "Mo", "Mo", "Mo", "Mo", "C", "C", "C", "C", "Mo", "Mo", "Mo", "Mo", "C", "C", "C", "C", "Mo", "Mo", "Mo", "Mo", "Mo", "Mo", "Ru", "Ru", "Ru", "Ru", "Ru", "Ru", "Ru", "Ru", "Ru", "Ru", "Ru", "Ru", "Ru", "Ru", "Ru", "Ru", "Ru", "Ru", "Ru", "Ru", "Ru", "Ru", "Ru", "Ru", "Ru", "Ru", "Ru", "Ru", "Ru", "Ru", "Ru", "Ru", "Ru", "Ru", "Ru", "Ru", "Ru", "Ru", "Ru", "Ru", "Ru", "Ru", "Ru", "Ru", "Ru", "Ru", "Ru", "Ru", "Ru", "Ru", "Ru", "Ru", "Ru", "Ru", "Ru", "Ru", "Ru", "Ru", "Ru", "Ru"], "positions_angstrom": [[-7.443, 7.814, 5.5], [-0.423, 7.814, 5.5], [-4.638, 7.441, 6.064], [2.382, 7.441, 6.064], [-2.413, 5.487, 6.278], [-5.585, 12.465, 6.278], [-6.003, 9.079, 6.064], [-2.832, 2.102, 6.064], [2.575, 5.328, 6.086], [-4.445, 5.328, 6.086], [0.549, 5.262, 6.608], [-6.471, 5.262, 6.608], [-7.503, 10.36, 6.91], [-4.332, 3.382, 6.91], [0.608, 3.217, 6.891], [-2.564, 10.195, 6.891], [-0.928, 6.743, 7.039], [-7.948, 6.743, 7.039], [-4.608, 10.121, 7.264], [-1.436, 3.144, 7.264], [-9.464, 8.181, 7.472], [-2.444, 8.181, 7.472], [-6.464, 7.887, 8.03], [0.555, 7.887, 8.03], [2.688, 6.031, 8.271], [-4.332, 6.031, 8.271], [-1.433, 5.739, 8.809], [-4.605, 12.717, 8.809], [0.778, 3.809, 9.06], [-2.394, 10.786, 9.06], [-9.906, 7.17, 9.286], [-2.886, 7.17, 9.286], [-1.3, 3.682, 9.286], [-4.472, 10.659, 9.286], [-6.55, 10.526, 9.51], [-3.379, 3.549, 9.51], [-4.311, 8.636, 9.878], [-1.134, 1.657, 9.889], [-6.395, 8.516, 10.101], [0.643, 8.505, 10.095], [2.228, 4.972, 10.096], [-4.799, 4.998, 10.051], [-8.488, 8.368, 10.313], [-1.45, 8.364, 10.279], [0.767, 6.424, 10.496], [-6.255, 6.437, 10.505], [-6.543, 13.146, 11.111], [-3.346, 6.155, 11.07], [-1.218, 4.344, 11.252], [-4.301, 11.256, 11.301], [1.793, 3.95, 11.887], [-5.242, 3.919, 11.762], [-6.266, 8.977, 12.159], [0.752, 8.933, 12.163], [0.259, 5.5, 12.191], [-6.711, 5.45, 12.214], [-8.333, 8.883, 12.363], [-1.3, 8.877, 12.371], [-0.193, 1.728, 12.656], [-3.348, 8.734, 12.481], [-1.223, 6.886, 12.94], [-8.144, 6.895, 12.949], [3.859, 6.77, 13.522], [-3.24, 6.785, 13.314], [-4.77, 10.08, 13.205], [-1.713, 3.161, 13.044], [1.737, 6.525, 13.299], [-5.279, 6.618, 13.252], [-6.192, 11.6, 13.301], [-3.179, 4.571, 13.404], [-0.186, 4.314, 13.783], [-3.126, 11.234, 13.866], [-10.797, 14.737, 15.386], [-12.37, 16.801, 15.531], [-5.205, 10.077, 15.361], [-6.767, 12.548, 15.499], [-8.191, 14.811, 15.549], [-9.694, 17.05, 15.517], [-11.253, 19.314, 15.485], [-4.051, 12.573, 15.563], [-5.382, 14.785, 15.328], [-6.868, 16.929, 15.682], [-8.346, 19.444, 15.486], [-13.838, 14.706, 15.25], [-2.63, 14.748, 15.28], [-4.047, 17.13, 15.359], [-9.35, 12.49, 15.642], [-9.568, 14.019, 17.631], [-11.034, 16.323, 17.638], [-13.925, 16.297, 17.53], [-5.257, 11.662, 17.584], [-6.751, 14.05, 17.616], [-8.338, 16.345, 17.67], [-9.777, 18.658, 17.577], [-12.646, 18.62, 17.539], [-3.953, 14.042, 17.6], [-5.37, 16.302, 17.586], [-7.022, 18.673, 17.617], [-12.382, 14.028, 17.531], [-11.343, 20.962, 17.512], [-2.657, 16.314, 17.522], [-7.994, 11.633, 17.581], [-10.988, 14.762, 19.668], [-12.513, 17.088, 19.668], [-5.13, 10.111, 19.668], [-6.655, 12.436, 19.668], [-8.18, 14.762, 19.668], [-9.705, 17.088, 19.668], [-11.23, 19.414, 19.668], [-3.847, 12.436, 19.668], [-5.372, 14.762, 19.668], [-6.897, 17.088, 19.668], [-8.422, 19.414, 19.668], [-13.796, 14.762, 19.668], [-2.564, 14.762, 19.668], [-4.089, 17.088, 19.668], [-9.463, 12.436, 19.668], [-9.544, 13.987, 21.796], [-11.069, 16.313, 21.796], [-13.876, 16.313, 21.796], [-5.21, 11.661, 21.796], [-6.736, 13.987, 21.796], [-8.261, 16.313, 21.796], [-9.786, 18.639, 21.796], [-12.594, 18.639, 21.796], [-3.928, 13.987, 21.796], [-5.453, 16.313, 21.796], [-6.978, 18.639, 21.796], [-12.351, 13.987, 21.796], [-11.311, 20.964, 21.796], [-2.645, 16.313, 21.796], [-8.018, 11.661, 21.796]]}, "notes_on_the_results": {"warnings": ["By PET-MAD's energies of known phases, these two would react, by 0.04 eV an atom. This is their contact before any new phase has grown."]}, "run_times": ["search of a film's placings with PET-MAD (132 atoms): 111 s on 16 vCPUs (Intel Xeon).", "r²SCAN+rVV10 relaxation of a slab, 5 runs (60 to 132 atoms): 45 to 839 s each on 16 vCPUs (AMD EPYC, Intel Xeon)."]}